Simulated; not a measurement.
{"material": "VPt₂ on Ga₂AsSb(110)", "family": "metallic compounds on III–V and II–VI semiconductors", "design": {"semiconductor": "Ga2AsSb", "face": "(110)", "contact": "VPt2"}, "name": "VPt₂ on Ga₂AsSb(110)", "semiconductor": "Ga2AsSb", "semiconductor_face": "(110)", "contact": "VPt2", "contact_structure": "relaxed from COD 1538092", "contact_space_group": "Immm", "spin": "none, so any magnetic order is left out", "terminating_element": null, "segregated_element": null, "method": "Periodic cells of alternating semiconductor and contact, each with two interfaces and its own orientation of the contact, which takes the strain. The learned potential PET-MAD chose each cell's endings and arrangement. Our DFT code then relaxed all but the semiconductor's middle in r²SCAN (PAW, 480 eV). A barrier joins r²SCAN's Fermi level to the bulk's HSE06 band edges through the electrostatic potential in that middle, with spin–orbit coupling in the valence edge. It and the interface energy are means of the cell's two interfaces. The interface energy is against the bulk semiconductor and the strained contact, whose strain energy is the learned potential's, at the chemical potentials given, which are in the middle of any range that is left free, and against the pure element for any added atoms. That with no reservoir has each cell at the potentials that favour it least, of those that the two crystals allow with the difference between the two mixed elements held as given. A relaxation has settled once its forces are under 0.12 eV/Å and the next step promises under 0.03 eV, or once they are under 0.35 eV/Å and two steps have gained under 0.03 eV.", "check_against_measurements": {"summary": "This method failed its comparison with measurements on such contacts. Against 47 published barriers of cleanly laid contacts on III–V crystals, nearly all pure metals and two on an antimony-covered face, it was 0.30 eV off (root mean square), and 0.19 eV too low on average. The difference between two contacts on one crystal was 0.22 eV off, which is worse than the 0.17 eV of predicting none, though the difference between two semiconductors under one metal did beat that. These compounds, the ordered alloys and interface energies are unchecked. So these values are this method's, and aren't known to be a real contact's.", "properties": {}}, "notes": ["arsenic's chemical potential is against its layers as r²SCAN relaxed them, which lie much further apart than in grey arsenic", "every interface is clean and at 0 K; the search lets the outer 3 to 4 Å of each crystal mix, which for a reactive metal can take up most or all of the contact, as that may be only 11 Å thick", "the search is short and can miss the lowest arrangement, and the barriers have no image lowering or band bending", "the k-mesh is shifted to leave out the zone's centre, so states at a band's very edge aren't sampled; a negative barrier means that the Fermi level lies in the band, and its size is rough", "VASP supplied the band edges' small steps from the k-mesh to the true extrema, and the spin–orbit shift", "the two mixed elements' chemical potentials differ as the energies of formation of GaAs and GaSb do, or as nearly as the contact allows", "Ga₂AsSb is an ordered crystal, which stands for the alloy with equal parts", "a parent compound's calculated gap is 0.2 to 0.4 eV too narrow, so this crystal's is probably narrower than the real alloy's"], "caution": "Some of these results are doubtful; see the notes after them.", "electron_barrier_eV": 0.18, "hole_barrier_eV": 0.23, "hse06_band_gap_eV": 0.41, "interface_energy_J_per_m2": 0.5, "interface_energy_with_no_reservoir_J_per_m2": 0.9, "values_are": "means over the cells", "cells_without_a_result": 0, "barrier_standard_error_eV": 0.09, "barrier_standard_error_is": "from these cells' scatter", "chemical_potentials_against_the_elements_eV": {"Ga": -0.2, "As": -0.63, "Sb": -0.2, "V": -0.9, "Pt": -0.45}, "cells": [{"contact_face": "(101)", "contact_strains_percent": [3.7, -5.1], "area_angstrom2": 49.3, "formula": "As10Ga26Pt28Sb10V12", "electron_barrier_eV": 0.32, "hole_barrier_eV": 0.09, "interface_energy_J_per_m2": 0.23, "rough_electron_barriers_at_the_semiconductors_upper_and_lower_faces_from_the_field_in_its_middle_eV": [0.39, 0.26], "k_mesh": [4, 4, 1], "largest_force_eV_per_angstrom": 0.092, "relaxation_settled": true, "thickest_mixed_layer_angstrom": 1.7, "contact_atoms": 40, "contact_atoms_over_3.6_angstrom_from_the_semiconductors": 17, "structure_from_the_learned_potential": {"lattice_angstrom": [[4.176, 5.905, 0.0], [-4.176, 5.905, 0.0], [-2.809, -0.973, 34.746]], "species": ["Pt", "Pt", "Pt", "V", "V", "V", "Pt", "Pt", "Ga", "Pt", "Pt", "Ga", "Pt", "Ga", "Ga", "Sb", "As", "Ga", "As", "Ga", "Ga", "Ga", "Sb", "Sb", "As", "Ga", "As", "Ga", "Ga", "Sb", "Ga", "Sb", "As", "Ga", "As", "Ga", "Ga", "Sb", "Ga", "Sb", "As", "Ga", "As", "Ga", "Ga", "Sb", "Ga", "Sb", "As", "As", "Ga", "Ga", "Ga", "Sb", "Ga", "Ga", "Pt", "Pt", "Pt", "Pt", "Pt", "Ga", "V", "V", "V", "Pt", "Pt", "Pt", "Pt", "Pt", "Pt", "V", "V", "V", "Pt", "Pt", "Pt", "Pt", "Pt", "Pt", "V", "V", "V", "Pt", "Pt", "Pt"], "cartesian_positions_angstrom": [[0.618, 3.557, -15.342], [0.621, 7.464, -15.314], [-3.56, 5.415, -15.122], [-1.054, 9.394, -14.694], [3.153, 7.425, -14.606], [-0.976, 5.54, -14.563], [-2.791, 7.489, -13.55], [1.568, 5.552, -13.447], [1.29, 9.78, -13.218], [-0.488, 3.527, -12.877], [-0.111, 7.719, -12.722], [-1.823, 9.509, -12.131], [-0.22, 11.475, -11.856], [2.3, 7.555, -11.764], [-0.035, 5.49, -11.429], [-2.281, 6.956, -11.038], [0.005, 10.349, -9.576], [2.086, 8.849, -9.602], [-0.022, 4.408, -9.235], [-2.107, 9.04, -9.287], [-0.021, 11.678, -7.38], [0.023, 5.842, -7.244], [2.097, 7.411, -7.366], [-2.096, 7.36, -7.272], [0.0, 10.334, -5.22], [2.088, 3.055, -5.22], [0.0, 4.429, -5.22], [-2.088, 3.055, -5.22], [0.0, 11.708, -3.132], [-2.088, 7.381, -3.132], [0.0, 5.803, -3.132], [2.088, 7.381, -3.132], [0.0, 10.334, -1.044], [2.088, 3.055, -1.044], [0.0, 4.429, -1.044], [-2.088, 3.055, -1.044], [0.0, 11.708, 1.044], [-2.088, 7.381, 1.044], [0.0, 5.803, 1.044], [2.088, 7.381, 1.044], [0.0, 10.334, 3.132], [2.088, 3.055, 3.132], [0.0, 4.429, 3.132], [-2.088, 3.055, 3.132], [0.0, 11.708, 5.22], [-2.088, 7.381, 5.22], [0.0, 5.803, 5.22], [2.088, 7.381, 5.22], [0.069, 10.172, 6.979], [0.006, 4.388, 7.343], [2.099, 3.107, 7.232], [2.136, 8.826, 7.577], [0.129, 11.149, 9.147], [-1.104, 8.208, 9.672], [-0.379, 4.631, 9.868], [2.624, 6.913, 10.064], [1.63, 9.121, 10.102], [-2.372, 6.121, 10.692], [2.084, 4.525, 10.758], [0.296, 6.608, 11.407], [0.038, 2.528, 11.433], [0.143, 10.427, 11.833], [-1.603, 8.332, 12.526], [-1.419, 4.505, 12.6], [2.59, 6.532, 12.742], [1.006, 8.514, 13.231], [-3.181, 6.482, 13.305], [1.022, 4.487, 13.275], [-0.69, 2.549, 14.189], [-0.653, 6.489, 14.152], [-0.704, 10.418, 14.253], [-2.303, 8.45, 15.124], [1.866, 6.484, 15.159], [-2.302, 4.527, 15.103], [0.249, 8.458, 15.937], [0.248, 0.574, 15.947], [0.259, 4.516, 15.926], [-1.43, 2.56, 16.809], [-1.424, 6.482, 16.808], [2.721, 4.505, 16.884], [1.126, 2.532, 17.642], [1.122, 6.499, 17.646], [1.125, 10.424, 17.644], [-0.522, 8.445, 18.612], [3.642, 6.457, 18.569], [-0.466, 4.529, 18.572]]}, "structure_relaxed_in_r2scan": {"lattice_angstrom": [[4.176, 5.905, 0.0], [-4.176, 5.905, 0.0], [-2.769, -0.939, 34.754]], "species": ["Pt", "Pt", "Pt", "V", "V", "V", "Pt", "Pt", "Ga", "Pt", "Pt", "Ga", "Pt", "Ga", "Ga", "Sb", "As", "Ga", "As", "Ga", "Ga", "Ga", "Sb", "Sb", "As", "Ga", "As", "Ga", "Ga", "Sb", "Ga", "Sb", "As", "Ga", "As", "Ga", "Ga", "Sb", "Ga", "Sb", "As", "Ga", "As", "Ga", "Ga", "Sb", "Ga", "Sb", "As", "As", "Ga", "Ga", "Ga", "Sb", "Ga", "Ga", "Pt", "Pt", "Pt", "Pt", "Pt", "Ga", "V", "V", "V", "Pt", "Pt", "Pt", "Pt", "Pt", "Pt", "V", "V", "V", "Pt", "Pt", "Pt", "Pt", "Pt", "Pt", "V", "V", "V", "Pt", "Pt", "Pt"], "cartesian_positions_angstrom": [[0.589, 3.572, -15.359], [0.599, 7.433, -15.378], [-3.57, 5.388, -15.135], [-1.058, 9.364, -14.698], [3.148, 7.442, -14.66], [-1.019, 5.524, -14.575], [-2.837, 7.487, -13.559], [1.532, 5.529, -13.51], [1.234, 9.888, -13.113], [-0.51, 3.538, -12.883], [-0.112, 7.708, -12.798], [-1.782, 9.524, -12.162], [-0.257, 11.499, -11.714], [2.281, 7.554, -11.852], [-0.047, 5.503, -11.43], [-2.272, 7.015, -11.031], [0.025, 10.337, -9.511], [2.104, 8.827, -9.61], [-0.005, 4.41, -9.237], [-2.071, 9.054, -9.255], [-0.002, 11.672, -7.353], [0.024, 5.835, -7.232], [2.108, 7.395, -7.363], [-2.086, 7.366, -7.266], [0.0, 10.334, -5.22], [2.088, 3.055, -5.22], [0.0, 4.429, -5.22], [-2.088, 3.055, -5.22], [0.0, 11.708, -3.132], [-2.088, 7.381, -3.132], [0.0, 5.803, -3.132], [2.088, 7.381, -3.132], [0.0, 10.334, -1.044], [2.088, 3.055, -1.044], [0.0, 4.429, -1.044], [-2.088, 3.055, -1.044], [0.0, 11.708, 1.044], [-2.088, 7.381, 1.044], [0.0, 5.803, 1.044], [2.088, 7.381, 1.044], [0.0, 10.334, 3.132], [2.088, 3.055, 3.132], [0.0, 4.429, 3.132], [-2.088, 3.055, 3.132], [0.0, 11.708, 5.22], [-2.088, 7.381, 5.22], [0.0, 5.803, 5.22], [2.088, 7.381, 5.22], [0.079, 10.133, 6.951], [-0.006, 4.381, 7.341], [2.101, 3.1, 7.237], [2.14, 8.787, 7.57], [0.103, 11.149, 9.105], [-1.105, 8.209, 9.69], [-0.401, 4.662, 9.849], [2.689, 6.96, 10.032], [1.624, 9.145, 10.11], [-2.443, 6.166, 10.69], [2.089, 4.549, 10.756], [0.276, 6.592, 11.427], [0.038, 2.573, 11.501], [0.142, 10.44, 11.852], [-1.614, 8.36, 12.532], [-1.436, 4.552, 12.558], [2.57, 6.573, 12.692], [0.994, 8.514, 13.226], [-3.198, 6.521, 13.323], [1.02, 4.515, 13.267], [-0.71, 2.586, 14.21], [-0.667, 6.502, 14.159], [-0.71, 10.446, 14.27], [-2.287, 8.471, 15.084], [1.88, 6.515, 15.124], [-2.314, 4.563, 15.069], [0.257, 8.478, 15.911], [0.241, 0.605, 15.951], [0.265, 4.546, 15.917], [-1.428, 2.589, 16.8], [-1.423, 6.504, 16.782], [2.727, 4.534, 16.88], [1.14, 2.572, 17.65], [1.111, 6.515, 17.668], [1.118, 10.453, 17.648], [-0.512, 8.467, 18.554], [3.635, 6.489, 18.561], [-0.426, 4.544, 18.537]]}}, {"contact_face": "(001)", "contact_strains_percent": [3.7, 2.3], "area_angstrom2": 98.6, "formula": "As24Ga55Pt69Sb28V27", "electron_barrier_eV": 0.28, "hole_barrier_eV": 0.13, "interface_energy_J_per_m2": 0.5, "k_mesh": [4, 2, 1], "largest_force_eV_per_angstrom": 0.081, "relaxation_settled": true, "thickest_mixed_layer_angstrom": 2.9, "contact_atoms": 96, "contact_atoms_over_3.6_angstrom_from_the_semiconductors": 56, "structure_from_the_learned_potential": {"lattice_angstrom": [[8.351, 0.0, 0.0], [0.0, 11.811, 0.0], [3.067, 1.472, 41.873]], "species": ["V", "V", "V", "V", "V", "V", "V", "V", "V", "Pt", "Pt", "Pt", "Pt", "Pt", "Pt", "Pt", "Pt", "Pt", "Ga", "Ga", "Pt", "Pt", "Pt", "Pt", "Pt", "Ga", "Ga", "Ga", "Ga", "Pt", "Sb", "Sb", "Sb", "Pt", "Sb", "Pt", "Pt", "Ga", "As", "As", "As", "Ga", "Ga", "As", "Ga", "Ga", "Ga", "Ga", "Ga", "Sb", "Sb", "Sb", "Sb", "As", "Ga", "As", "Ga", "As", "Ga", "As", "Ga", "Ga", "Sb", "Ga", "Sb", "Ga", "Sb", "Ga", "Sb", "As", "Ga", "As", "Ga", "As", "Ga", "As", "Ga", "Ga", "Sb", "Ga", "Sb", "Ga", "Sb", "Ga", "Sb", "As", "Ga", "As", "Ga", "As", "Ga", "As", "Ga", "Ga", "Sb", "Ga", "Sb", "Ga", "Sb", "Ga", "Sb", "As", "As", "As", "As", "Ga", "Ga", "Ga", "Ga", "Ga", "Ga", "Ga", "Sb", "Sb", "Ga", "Sb", "Sb", "Ga", "As", "Ga", "As", "As", "As", "Ga", "Ga", "Sb", "Sb", "Ga", "Ga", "Pt", "Pt", "Sb", "Sb", "Pt", "Pt", "Pt", "Pt", "Ga", "Ga", "Ga", "Pt", "Pt", "Pt", "Pt", "Pt", "Pt", "Pt", "Pt", "Pt", "V", "V", "V", "V", "V", "V", "V", "V", "V", "Pt", "Pt", "Pt", "Pt", "Pt", "Pt", "Pt", "Pt", "Pt", "Pt", "Pt", "Pt", "Pt", "Pt", "Pt", "Pt", "Pt", "Pt", "V", "V", "V", "V", "V", "V", "V", "V", "V", "Pt", "Pt", "Pt", "Pt", "Pt", "Pt", "Pt", "Pt", "Pt", "Pt", "Pt", "Pt", "Pt", "Pt", "Pt", "Pt", "Pt", "Pt"], "cartesian_positions_angstrom": [[4.601, 5.529, -16.352], [7.409, 9.478, -16.355], [1.835, 1.524, -16.231], [0.867, 4.221, -16.251], [0.011, 6.762, -16.24], [3.735, 8.134, -16.208], [2.764, 10.7, -16.153], [5.557, 2.811, -16.145], [6.477, 12.111, -16.127], [6.866, 4.897, -14.952], [0.496, 11.427, -14.868], [2.289, 6.143, -14.875], [5.075, 10.089, -14.86], [6.152, 7.526, -14.909], [8.003, 2.291, -14.798], [1.306, 8.726, -14.818], [4.085, 0.848, -14.771], [2.929, 3.438, -14.697], [7.395, 9.481, -13.713], [4.554, 5.351, -13.663], [3.951, 7.955, -13.412], [5.49, 3.033, -13.401], [2.722, 10.559, -13.271], [6.51, 11.918, -13.27], [0.018, 6.708, -13.253], [3.367, 2.036, -12.608], [1.915, 5.017, -12.604], [7.56, 4.443, -12.624], [0.626, 11.755, -12.395], [0.96, 2.728, -12.234], [1.846, 8.195, -11.939], [6.171, 7.542, -11.876], [4.529, 11.231, -11.542], [3.836, 6.097, -11.39], [6.849, 1.96, -11.431], [7.304, 9.954, -11.248], [2.305, 0.75, -10.786], [1.857, 3.058, -9.727], [8.264, 4.652, -9.475], [0.558, 10.903, -9.554], [3.989, 4.507, -9.526], [2.084, 9.017, -9.316], [6.38, 8.848, -9.299], [4.292, 10.1, -9.129], [6.194, 3.351, -9.204], [4.098, 5.758, -7.367], [8.361, 5.713, -7.299], [4.154, 11.751, -7.259], [0.052, 11.803, -7.262], [2.115, 1.578, -7.432], [6.248, 1.5, -7.326], [2.034, 7.364, -7.31], [6.284, 7.281, -7.261], [0.0, 10.334, -5.22], [6.264, 8.96, -5.22], [0.0, 4.429, -5.22], [6.264, 3.055, -5.22], [4.176, 10.334, -5.22], [2.088, 8.96, -5.22], [4.176, 4.429, -5.22], [2.088, 3.055, -5.22], [0.0, 11.708, -3.132], [6.264, 7.381, -3.132], [0.0, 5.803, -3.132], [6.264, 1.476, -3.132], [4.176, 11.708, -3.132], [2.088, 7.381, -3.132], [4.176, 5.803, -3.132], [2.088, 1.476, -3.132], [0.0, 10.334, -1.044], [6.264, 8.96, -1.044], [0.0, 4.429, -1.044], [6.264, 3.055, -1.044], [4.176, 10.334, -1.044], [2.088, 8.96, -1.044], [4.176, 4.429, -1.044], [2.088, 3.055, -1.044], [0.0, 11.708, 1.044], [6.264, 7.381, 1.044], [0.0, 5.803, 1.044], [6.264, 1.476, 1.044], [4.176, 11.708, 1.044], [2.088, 7.381, 1.044], [4.176, 5.803, 1.044], [2.088, 1.476, 1.044], [0.0, 10.334, 3.132], [6.264, 8.96, 3.132], [0.0, 4.429, 3.132], [6.264, 3.055, 3.132], [4.176, 10.334, 3.132], [2.088, 8.96, 3.132], [4.176, 4.429, 3.132], [2.088, 3.055, 3.132], [0.0, 11.708, 5.22], [6.264, 7.381, 5.22], [0.0, 5.803, 5.22], [6.264, 1.476, 5.22], [4.176, 11.708, 5.22], [2.088, 7.381, 5.22], [4.176, 5.803, 5.22], [2.088, 1.476, 5.22], [0.003, 10.292, 7.269], [4.164, 10.332, 7.275], [0.013, 4.437, 7.29], [4.156, 4.434, 7.321], [6.262, 3.077, 7.298], [6.246, 8.95, 7.309], [2.08, 3.048, 7.331], [2.098, 8.924, 7.356], [4.162, 11.812, 9.259], [0.052, 11.661, 9.317], [0.068, 5.852, 9.336], [6.245, 7.274, 9.337], [6.315, 1.425, 9.331], [4.098, 5.776, 9.448], [2.05, 1.503, 9.467], [2.098, 7.452, 9.558], [6.243, 3.298, 11.114], [4.147, 10.353, 11.213], [6.214, 9.018, 11.253], [8.34, 10.289, 11.376], [8.333, 4.561, 11.425], [4.032, 4.323, 11.495], [1.829, 2.798, 11.786], [2.161, 8.945, 11.808], [5.392, 7.442, 13.431], [7.144, 2.367, 13.517], [7.939, 11.389, 13.552], [4.686, 10.498, 13.597], [7.595, 5.28, 13.7], [4.859, 4.791, 13.812], [0.354, 7.686, 13.877], [3.917, 2.245, 13.959], [1.324, 1.54, 14.01], [2.946, 8.614, 14.187], [6.783, 9.438, 14.742], [5.811, 0.49, 14.803], [2.101, 10.97, 14.881], [0.768, 3.838, 15.021], [3.311, 6.225, 15.098], [3.059, 3.85, 16.023], [1.016, 6.144, 16.029], [8.264, 11.588, 16.126], [6.351, 5.054, 16.181], [5.211, 7.597, 16.165], [4.342, 10.24, 16.162], [7.311, 2.421, 16.203], [0.803, 8.944, 16.2], [3.406, 1.054, 16.24], [6.767, 9.635, 17.505], [5.79, 0.413, 17.554], [3.001, 8.355, 17.556], [1.218, 1.662, 17.578], [5.012, 2.964, 17.61], [7.538, 7.124, 17.608], [2.107, 10.912, 17.684], [4.101, 5.617, 17.677], [0.203, 4.295, 17.7], [1.67, 6.31, 18.703], [6.313, 5.007, 18.873], [2.586, 3.703, 18.735], [0.702, 8.936, 18.855], [5.335, 7.654, 18.857], [8.124, 11.571, 18.822], [4.437, 10.257, 18.84], [7.228, 2.356, 18.88], [3.525, 1.087, 18.886], [7.702, 6.971, 20.244], [3.952, 5.661, 20.267], [0.301, 4.352, 20.274], [6.757, 9.604, 20.266], [3.007, 8.279, 20.24], [5.82, 0.407, 20.285], [2.106, 10.913, 20.272], [4.898, 3.051, 20.276], [1.21, 1.73, 20.257], [5.353, 7.652, 21.597], [1.661, 6.293, 21.586], [6.304, 4.994, 21.631], [4.445, 10.24, 21.606], [0.714, 8.948, 21.593], [3.518, 1.09, 21.615], [8.136, 11.602, 21.612], [2.589, 3.694, 21.625], [7.229, 2.354, 21.639], [7.67, 6.959, 22.91], [3.992, 5.648, 22.951], [0.239, 4.33, 22.947], [6.761, 9.606, 22.931], [3.05, 8.284, 22.916], [5.826, 0.418, 22.952], [2.132, 10.917, 22.924], [4.916, 3.049, 22.97], [1.192, 1.73, 22.941], [5.372, 7.626, 24.327], [1.644, 6.309, 24.284], [6.306, 4.997, 24.447], [4.454, 10.249, 24.371], [0.727, 8.941, 24.314], [3.516, 1.075, 24.345], [8.152, 11.575, 24.346], [2.562, 3.688, 24.39], [7.227, 2.378, 24.408]]}, "structure_relaxed_in_r2scan": {"lattice_angstrom": [[8.351, 0.0, 0.0], [0.0, 11.811, 0.0], [3.059, 1.458, 41.874]], "species": ["V", "V", "V", "V", "V", "V", "V", "V", "V", "Pt", "Pt", "Pt", "Pt", "Pt", "Pt", "Pt", "Pt", "Pt", "Ga", "Ga", "Pt", "Pt", "Pt", "Pt", "Pt", "Ga", "Ga", "Ga", "Ga", "Pt", "Sb", "Sb", "Sb", "Pt", "Sb", "Pt", "Pt", "Ga", "As", "As", "As", "Ga", "Ga", "As", "Ga", "Ga", "Ga", "Ga", "Ga", "Sb", "Sb", "Sb", "Sb", "As", "Ga", "As", "Ga", "As", "Ga", "As", "Ga", "Ga", "Sb", "Ga", "Sb", "Ga", "Sb", "Ga", "Sb", "As", "Ga", "As", "Ga", "As", "Ga", "As", "Ga", "Ga", "Sb", "Ga", "Sb", "Ga", "Sb", "Ga", "Sb", "As", "Ga", "As", "Ga", "As", "Ga", "As", "Ga", "Ga", "Sb", "Ga", "Sb", "Ga", "Sb", "Ga", "Sb", "As", "As", "As", "As", "Ga", "Ga", "Ga", "Ga", "Ga", "Ga", "Ga", "Sb", "Sb", "Ga", "Sb", "Sb", "Ga", "As", "Ga", "As", "As", "As", "Ga", "Ga", "Sb", "Sb", "Ga", "Ga", "Pt", "Pt", "Sb", "Sb", "Pt", "Pt", "Pt", "Pt", "Ga", "Ga", "Ga", "Pt", "Pt", "Pt", "Pt", "Pt", "Pt", "Pt", "Pt", "Pt", "V", "V", "V", "V", "V", "V", "V", "V", "V", "Pt", "Pt", "Pt", "Pt", "Pt", "Pt", "Pt", "Pt", "Pt", "Pt", "Pt", "Pt", "Pt", "Pt", "Pt", "Pt", "Pt", "Pt", "V", "V", "V", "V", "V", "V", "V", "V", "V", "Pt", "Pt", "Pt", "Pt", "Pt", "Pt", "Pt", "Pt", "Pt", "Pt", "Pt", "Pt", "Pt", "Pt", "Pt", "Pt", "Pt", "Pt"], "cartesian_positions_angstrom": [[4.604, 5.627, -16.349], [7.434, 9.466, -16.352], [1.845, 1.514, -16.225], [0.847, 4.264, -16.239], [0.015, 6.774, -16.244], [3.736, 8.164, -16.203], [2.754, 10.721, -16.139], [5.592, 2.8, -16.155], [6.481, 12.107, -16.108], [6.85, 4.912, -14.97], [0.505, 11.455, -14.864], [2.272, 6.156, -14.889], [5.078, 10.123, -14.87], [6.151, 7.553, -14.928], [8.049, 2.336, -14.8], [1.306, 8.712, -14.836], [4.108, 0.859, -14.78], [2.814, 3.397, -14.646], [7.395, 9.484, -13.716], [4.509, 5.316, -13.678], [3.936, 7.926, -13.443], [5.518, 3.011, -13.446], [2.76, 10.551, -13.308], [6.509, 11.916, -13.282], [0.004, 6.71, -13.265], [3.433, 2.015, -12.569], [1.891, 5.046, -12.61], [7.549, 4.434, -12.654], [0.635, 11.715, -12.417], [0.973, 2.724, -12.334], [1.841, 8.198, -11.966], [6.139, 7.536, -11.893], [4.526, 11.199, -11.516], [3.827, 6.082, -11.374], [6.869, 1.974, -11.436], [7.27, 9.988, -11.236], [2.261, 0.741, -10.8], [1.833, 3.02, -9.735], [8.276, 4.657, -9.485], [0.553, 10.936, -9.587], [3.955, 4.48, -9.527], [2.065, 9.028, -9.345], [6.356, 8.807, -9.305], [4.287, 10.09, -9.072], [6.182, 3.383, -9.203], [4.095, 5.748, -7.373], [8.369, 5.704, -7.296], [4.146, 11.767, -7.236], [0.053, 11.798, -7.266], [2.108, 1.588, -7.41], [6.251, 1.506, -7.346], [2.036, 7.372, -7.327], [6.288, 7.262, -7.254], [0.0, 10.334, -5.22], [6.264, 8.96, -5.22], [0.0, 4.429, -5.22], [6.264, 3.055, -5.22], [4.176, 10.334, -5.22], [2.088, 8.96, -5.22], [4.176, 4.429, -5.22], [2.088, 3.055, -5.22], [0.0, 11.708, -3.132], [6.264, 7.381, -3.132], [0.0, 5.803, -3.132], [6.264, 1.476, -3.132], [4.176, 11.708, -3.132], [2.088, 7.381, -3.132], [4.176, 5.803, -3.132], [2.088, 1.476, -3.132], [0.0, 10.334, -1.044], [6.264, 8.96, -1.044], [0.0, 4.429, -1.044], [6.264, 3.055, -1.044], [4.176, 10.334, -1.044], [2.088, 8.96, -1.044], [4.176, 4.429, -1.044], [2.088, 3.055, -1.044], [0.0, 11.708, 1.044], [6.264, 7.381, 1.044], [0.0, 5.803, 1.044], [6.264, 1.476, 1.044], [4.176, 11.708, 1.044], [2.088, 7.381, 1.044], [4.176, 5.803, 1.044], [2.088, 1.476, 1.044], [0.0, 10.334, 3.132], [6.264, 8.96, 3.132], [0.0, 4.429, 3.132], [6.264, 3.055, 3.132], [4.176, 10.334, 3.132], [2.088, 8.96, 3.132], [4.176, 4.429, 3.132], [2.088, 3.055, 3.132], [0.0, 11.708, 5.22], [6.264, 7.381, 5.22], [0.0, 5.803, 5.22], [6.264, 1.476, 5.22], [4.176, 11.708, 5.22], [2.088, 7.381, 5.22], [4.176, 5.803, 5.22], [2.088, 1.476, 5.22], [0.004, 10.283, 7.263], [4.163, 10.328, 7.269], [0.016, 4.432, 7.285], [4.152, 4.427, 7.315], [6.264, 3.079, 7.298], [6.245, 8.952, 7.308], [2.078, 3.038, 7.336], [2.1, 8.927, 7.356], [4.159, 11.812, 9.248], [0.049, 11.639, 9.317], [0.079, 5.852, 9.322], [6.247, 7.266, 9.325], [6.32, 1.411, 9.323], [4.096, 5.763, 9.435], [2.043, 1.494, 9.472], [2.102, 7.458, 9.551], [6.266, 3.274, 11.118], [4.163, 10.364, 11.231], [6.204, 8.974, 11.259], [8.322, 10.272, 11.396], [8.35, 4.55, 11.407], [4.04, 4.289, 11.458], [1.823, 2.809, 11.779], [2.178, 8.944, 11.8], [5.361, 7.474, 13.463], [7.159, 2.415, 13.581], [7.98, 11.425, 13.565], [4.632, 10.517, 13.63], [7.656, 5.247, 13.701], [4.886, 4.835, 13.735], [0.354, 7.684, 13.904], [3.923, 2.257, 13.981], [1.347, 1.535, 13.968], [2.922, 8.601, 14.199], [6.806, 9.497, 14.786], [5.815, 0.484, 14.847], [2.107, 10.976, 14.928], [0.792, 3.834, 15.054], [3.346, 6.182, 15.09], [3.046, 3.829, 16.075], [1.078, 6.17, 16.056], [8.315, 11.639, 16.137], [6.326, 5.047, 16.203], [5.236, 7.628, 16.169], [4.297, 10.233, 16.168], [7.296, 2.411, 16.237], [0.848, 8.958, 16.209], [3.373, 1.077, 16.263], [6.801, 9.587, 17.482], [5.762, 0.454, 17.555], [3.017, 8.339, 17.595], [1.204, 1.716, 17.642], [5.008, 2.983, 17.614], [7.559, 7.122, 17.598], [2.111, 10.932, 17.682], [4.105, 5.624, 17.682], [0.176, 4.336, 17.694], [1.68, 6.319, 18.729], [6.309, 5.018, 18.897], [2.586, 3.711, 18.776], [0.698, 8.95, 18.846], [5.345, 7.656, 18.851], [8.11, 11.58, 18.821], [4.451, 10.263, 18.84], [7.226, 2.366, 18.9], [3.531, 1.093, 18.897], [7.712, 6.991, 20.248], [3.952, 5.666, 20.274], [0.302, 4.369, 20.277], [6.76, 9.609, 20.259], [3.018, 8.287, 20.232], [5.819, 0.408, 20.291], [2.102, 10.914, 20.267], [4.896, 3.05, 20.297], [1.198, 1.735, 20.265], [5.356, 7.654, 21.6], [1.652, 6.303, 21.6], [6.304, 5.01, 21.641], [4.441, 10.246, 21.61], [0.719, 8.955, 21.6], [3.521, 1.105, 21.631], [8.137, 11.593, 21.632], [2.587, 3.691, 21.64], [7.224, 2.353, 21.647], [7.663, 6.96, 22.921], [3.998, 5.648, 22.962], [0.224, 4.335, 22.955], [6.753, 9.614, 22.925], [3.061, 8.292, 22.907], [5.825, 0.422, 22.963], [2.138, 10.925, 22.929], [4.92, 3.057, 22.99], [1.181, 1.74, 22.948], [5.367, 7.62, 24.318], [1.652, 6.32, 24.269], [6.315, 5.012, 24.502], [4.452, 10.253, 24.362], [0.727, 8.946, 24.298], [3.5, 1.079, 24.352], [8.17, 11.574, 24.336], [2.552, 3.695, 24.391], [7.213, 2.38, 24.409]]}}, {"contact_face": "(110)", "contact_strains_percent": [1.2, -0.2], "area_angstrom2": 98.6, "formula": "As24Ga54Pt60Sb28V30", "electron_barrier_eV": -0.09, "hole_barrier_eV": 0.5, "interface_energy_J_per_m2": 0.73, "k_mesh": [4, 2, 1], "largest_force_eV_per_angstrom": 0.087, "relaxation_settled": true, "thickest_mixed_layer_angstrom": 0.0, "contact_atoms": 90, "contact_atoms_over_3.6_angstrom_from_the_semiconductors": 60, "structure_from_the_learned_potential": {"lattice_angstrom": [[-8.351, 0.0, 0.0], [-4.176, -11.811, 0.0], [-0.003, -0.861, 40.703]], "species": ["V", "V", "V", "V", "Pt", "Pt", "V", "Pt", "Pt", "Pt", "Pt", "Pt", "Pt", "Pt", "Pt", "V", "V", "V", "V", "V", "Pt", "Pt", "Pt", "Pt", "Pt", "Pt", "Pt", "Pt", "Pt", "Pt", "Ga", "Ga", "Ga", "Sb", "Ga", "Sb", "Ga", "Sb", "Sb", "As", "As", "Ga", "As", "As", "Ga", "Ga", "Ga", "Ga", "Ga", "Ga", "Ga", "Sb", "Sb", "Sb", "Sb", "As", "Ga", "As", "Ga", "As", "Ga", "As", "Ga", "Ga", "Sb", "Ga", "Sb", "Ga", "Sb", "Ga", "Sb", "As", "Ga", "As", "Ga", "As", "Ga", "As", "Ga", "Ga", "Sb", "Ga", "Sb", "Ga", "Sb", "Ga", "Sb", "As", "Ga", "As", "Ga", "As", "Ga", "As", "Ga", "Ga", "Sb", "Ga", "Sb", "Ga", "Sb", "Ga", "Sb", "As", "As", "As", "As", "Ga", "Ga", "Ga", "Ga", "Ga", "Ga", "Sb", "Sb", "Ga", "Ga", "Sb", "Sb", "Ga", "As", "As", "As", "As", "Ga", "Ga", "Ga", "Sb", "Ga", "Ga", "Sb", "Sb", "Sb", "Ga", "Ga", "Ga", "Pt", "Pt", "Pt", "Pt", "Pt", "Pt", "Pt", "Pt", "Pt", "Pt", "V", "V", "V", "V", "V", "Pt", "Pt", "Pt", "Pt", "Pt", "Pt", "Pt", "Pt", "Pt", "Pt", "V", "V", "V", "V", "V", "V", "V", "V", "V", "V", "Pt", "Pt", "Pt", "Pt", "Pt", "Pt", "Pt", "Pt", "Pt", "Pt", "V", "V", "V", "V", "V", "Pt", "Pt", "Pt", "Pt", "Pt", "Pt", "Pt", "Pt", "Pt", "Pt"], "cartesian_positions_angstrom": [[-2.08, -1.324, -16.088], [-6.255, -8.412, -16.071], [-10.432, -10.808, -16.041], [-10.432, -6.092, -16.012], [-7.618, -10.832, -16.033], [-4.9, -10.831, -16.032], [-6.256, -3.726, -15.982], [-3.446, -8.444, -15.999], [-9.075, -8.444, -15.998], [-7.614, -6.092, -15.971], [-4.903, -6.091, -15.968], [-3.435, -3.71, -15.95], [-9.084, -3.71, -15.95], [-7.605, -1.389, -15.952], [-4.914, -1.388, -15.95], [-6.257, -10.042, -14.037], [-10.433, -7.69, -13.957], [-2.082, -2.901, -13.898], [-6.258, -5.378, -13.92], [-6.257, -0.581, -13.876], [-9.049, -10.054, -13.803], [-11.819, -10.052, -13.8], [-0.702, -0.612, -13.735], [-3.464, -0.613, -13.735], [-9.066, -5.334, -13.752], [-3.452, -5.332, -13.748], [-7.669, -7.707, -13.664], [-4.849, -7.707, -13.664], [-4.88, -2.987, -13.586], [-7.641, -2.987, -13.585], [-6.258, -8.712, -11.861], [-7.738, -1.14, -11.704], [-4.777, -1.142, -11.703], [-2.081, 0.349, -11.696], [-8.165, -6.322, -11.623], [-2.08, -4.369, -11.649], [-4.359, -6.323, -11.622], [-10.431, -10.337, -11.617], [-6.255, -4.139, -11.543], [-8.37, -7.302, -9.341], [-4.15, -7.298, -9.338], [-6.258, -8.62, -9.444], [-8.306, -1.563, -9.329], [-4.206, -1.56, -9.328], [-10.438, -8.678, -9.44], [-2.083, -2.867, -9.41], [-6.256, -2.908, -9.175], [-8.356, -0.066, -7.303], [-4.168, -0.064, -7.302], [-8.406, -5.999, -7.255], [-4.119, -5.997, -7.253], [-6.262, -10.289, -7.405], [-10.438, -10.312, -7.359], [-2.086, -4.4, -7.301], [-6.262, -4.545, -7.211], [-8.351, -7.381, -5.22], [-10.439, -8.755, -5.22], [-4.176, -7.381, -5.22], [-6.264, -8.755, -5.22], [-4.176, -1.476, -5.22], [-6.264, -2.85, -5.22], [-8.351, -1.476, -5.22], [-2.088, -2.85, -5.22], [-8.351, -6.008, -3.132], [-10.439, -10.334, -3.132], [-4.176, -6.008, -3.132], [-6.264, -10.334, -3.132], [-4.176, -0.103, -3.132], [-6.264, -4.429, -3.132], [-8.351, -0.103, -3.132], [-2.088, -4.429, -3.132], [-8.351, -7.381, -1.044], [-10.439, -8.755, -1.044], [-4.176, -7.381, -1.044], [-6.264, -8.755, -1.044], [-4.176, -1.476, -1.044], [-6.264, -2.85, -1.044], [-8.351, -1.476, -1.044], [-2.088, -2.85, -1.044], [-8.351, -6.008, 1.044], [-10.439, -10.334, 1.044], [-4.176, -6.008, 1.044], [-6.264, -10.334, 1.044], [-4.176, -0.103, 1.044], [-6.264, -4.429, 1.044], [-8.351, -0.103, 1.044], [-2.088, -4.429, 1.044], [-8.351, -7.381, 3.132], [-10.439, -8.755, 3.132], [-4.176, -7.381, 3.132], [-6.264, -8.755, 3.132], [-4.176, -1.476, 3.132], [-6.264, -2.85, 3.132], [-8.351, -1.476, 3.132], [-2.088, -2.85, 3.132], [-8.351, -6.008, 5.22], [-10.439, -10.334, 5.22], [-4.176, -6.008, 5.22], [-6.264, -10.334, 5.22], [-4.176, -0.103, 5.22], [-6.264, -4.429, 5.22], [-8.351, -0.103, 5.22], [-2.088, -4.429, 5.22], [-8.344, -7.427, 7.281], [-4.184, -7.426, 7.283], [-8.355, -1.448, 7.328], [-4.174, -1.448, 7.329], [-6.264, -2.813, 7.28], [-2.089, -2.829, 7.287], [-6.264, -8.787, 7.31], [-10.44, -8.801, 7.348], [-8.299, -6.007, 9.297], [-4.238, -6.007, 9.298], [-2.092, -4.554, 9.261], [-6.268, -4.399, 9.354], [-8.358, -0.07, 9.424], [-4.177, -0.07, 9.426], [-6.268, -10.309, 9.468], [-10.443, -10.314, 9.528], [-2.084, -2.949, 11.25], [-8.339, -7.287, 11.403], [-4.191, -7.285, 11.405], [-8.394, -1.598, 11.418], [-4.128, -1.601, 11.419], [-6.261, -2.896, 11.489], [-10.442, -8.602, 11.524], [-6.264, -8.648, 11.525], [-2.082, -4.162, 13.632], [-8.52, -6.287, 13.684], [-3.999, -6.288, 13.687], [-6.258, -10.292, 13.684], [-6.263, -4.435, 13.71], [-10.436, -11.496, 13.747], [-0.612, -1.106, 13.775], [-3.558, -1.108, 13.776], [-10.434, -8.737, 13.936], [-9.057, -2.942, 15.661], [-3.465, -2.943, 15.662], [-9.029, -7.671, 15.721], [-3.491, -7.672, 15.722], [-7.64, -0.58, 15.816], [-4.88, -0.579, 15.818], [-4.889, -5.288, 15.851], [-7.631, -5.288, 15.852], [-7.646, -9.999, 15.868], [-4.874, -9.999, 15.871], [-2.082, -0.58, 15.964], [-6.258, -2.914, 15.984], [-2.082, -5.389, 15.994], [-6.259, -7.743, 16.033], [-10.434, -10.048, 16.099], [-3.426, -4.529, 18.035], [-9.098, -4.529, 18.035], [-7.63, -2.19, 18.032], [-4.894, -2.19, 18.033], [-4.908, -6.891, 18.059], [-7.617, -6.89, 18.06], [-9.079, -9.238, 18.088], [-0.734, 0.175, 18.071], [-3.442, -9.237, 18.089], [-3.437, 0.175, 18.071], [-2.082, -2.19, 18.041], [-6.258, -9.251, 18.081], [-6.258, -4.52, 18.093], [-10.433, -6.934, 18.113], [-6.257, 0.167, 18.136], [-6.258, -6.104, 20.273], [-10.434, -8.459, 20.285], [-6.258, -10.829, 20.258], [-6.258, -1.392, 20.234], [-2.082, -3.736, 20.239], [-3.423, -6.107, 20.293], [-7.598, -8.468, 20.296], [-11.779, -10.852, 20.296], [-3.424, -1.412, 20.275], [-7.601, -3.762, 20.283], [-9.101, -6.107, 20.294], [-4.926, -8.469, 20.296], [-9.096, -10.852, 20.296], [-0.748, -1.412, 20.275], [-4.923, -3.762, 20.284], [-6.257, -7.753, 22.531], [-10.433, -10.123, 22.511], [-2.082, -0.682, 22.483], [-6.258, -3.044, 22.526], [-2.082, -5.391, 22.548], [-3.427, -7.724, 22.49], [-7.602, -10.096, 22.473], [-7.597, -0.678, 22.48], [-3.429, -3.024, 22.489], [-7.6, -5.367, 22.502], [-9.099, -7.723, 22.491], [-4.922, -10.097, 22.473], [-4.928, -0.677, 22.481], [-9.096, -3.024, 22.489], [-4.924, -5.367, 22.503]]}, "structure_relaxed_in_r2scan": {"lattice_angstrom": [[-8.351, 0.0, 0.0], [-4.176, -11.811, 0.0], [0.006, -0.819, 40.684]], "species": ["V", "V", "V", "V", "Pt", "Pt", "V", "Pt", "Pt", "Pt", "Pt", "Pt", "Pt", "Pt", "Pt", "V", "V", "V", "V", "V", "Pt", "Pt", "Pt", "Pt", "Pt", "Pt", "Pt", "Pt", "Pt", "Pt", "Ga", "Ga", "Ga", "Sb", "Ga", "Sb", "Ga", "Sb", "Sb", "As", "As", "Ga", "As", "As", "Ga", "Ga", "Ga", "Ga", "Ga", "Ga", "Ga", "Sb", "Sb", "Sb", "Sb", "As", "Ga", "As", "Ga", "As", "Ga", "As", "Ga", "Ga", "Sb", "Ga", "Sb", "Ga", "Sb", "Ga", "Sb", "As", "Ga", "As", "Ga", "As", "Ga", "As", "Ga", "Ga", "Sb", "Ga", "Sb", "Ga", "Sb", "Ga", "Sb", "As", "Ga", "As", "Ga", "As", "Ga", "As", "Ga", "Ga", "Sb", "Ga", "Sb", "Ga", "Sb", "Ga", "Sb", "As", "As", "As", "As", "Ga", "Ga", "Ga", "Ga", "Ga", "Ga", "Sb", "Sb", "Ga", "Ga", "Sb", "Sb", "Ga", "As", "As", "As", "As", "Ga", "Ga", "Ga", "Sb", "Ga", "Ga", "Sb", "Sb", "Sb", "Ga", "Ga", "Ga", "Pt", "Pt", "Pt", "Pt", "Pt", "Pt", "Pt", "Pt", "Pt", "Pt", "V", "V", "V", "V", "V", "Pt", "Pt", "Pt", "Pt", "Pt", "Pt", "Pt", "Pt", "Pt", "Pt", "V", "V", "V", "V", "V", "V", "V", "V", "V", "V", "Pt", "Pt", "Pt", "Pt", "Pt", "Pt", "Pt", "Pt", "Pt", "Pt", "V", "V", "V", "V", "V", "Pt", "Pt", "Pt", "Pt", "Pt", "Pt", "Pt", "Pt", "Pt", "Pt"], "cartesian_positions_angstrom": [[-2.083, -1.344, -16.089], [-6.257, -8.436, -16.049], [-10.433, -10.851, -15.969], [-10.435, -6.126, -15.972], [-7.613, -10.841, -16.04], [-4.911, -10.842, -16.036], [-6.259, -3.758, -15.933], [-3.436, -8.464, -16.012], [-9.082, -8.466, -16.004], [-7.603, -6.11, -15.991], [-4.914, -6.113, -15.985], [-3.427, -3.74, -15.952], [-9.09, -3.738, -15.95], [-7.597, -1.41, -15.977], [-4.92, -1.412, -15.976], [-6.263, -10.045, -14.053], [-10.434, -7.702, -13.965], [-2.084, -2.898, -13.921], [-6.263, -5.382, -13.929], [-6.259, -0.574, -13.91], [-9.045, -10.035, -13.794], [-11.825, -10.037, -13.798], [-0.701, -0.609, -13.774], [-3.466, -0.607, -13.772], [-9.058, -5.318, -13.739], [-3.461, -5.318, -13.734], [-7.67, -7.708, -13.669], [-4.848, -7.71, -13.677], [-4.876, -2.954, -13.587], [-7.64, -2.954, -13.582], [-6.257, -8.748, -11.874], [-7.744, -1.103, -11.713], [-4.774, -1.108, -11.716], [-2.081, 0.339, -11.722], [-8.18, -6.358, -11.639], [-2.08, -4.325, -11.66], [-4.332, -6.369, -11.642], [-10.44, -10.319, -11.62], [-6.256, -4.121, -11.567], [-8.365, -7.286, -9.332], [-4.154, -7.286, -9.332], [-6.259, -8.633, -9.471], [-8.283, -1.556, -9.325], [-4.236, -1.554, -9.326], [-10.435, -8.663, -9.439], [-2.085, -2.82, -9.417], [-6.259, -2.942, -9.173], [-8.355, -0.066, -7.302], [-4.169, -0.064, -7.302], [-8.416, -5.992, -7.251], [-4.107, -5.991, -7.25], [-6.262, -10.286, -7.407], [-10.438, -10.301, -7.361], [-2.086, -4.376, -7.313], [-6.261, -4.556, -7.2], [-8.351, -7.381, -5.22], [-10.439, -8.755, -5.22], [-4.176, -7.381, -5.22], [-6.264, -8.755, -5.22], [-4.176, -1.476, -5.22], [-6.264, -2.85, -5.22], [-8.351, -1.476, -5.22], [-2.088, -2.85, -5.22], [-8.351, -6.008, -3.132], [-10.439, -10.334, -3.132], [-4.176, -6.008, -3.132], [-6.264, -10.334, -3.132], [-4.176, -0.103, -3.132], [-6.264, -4.429, -3.132], [-8.351, -0.103, -3.132], [-2.088, -4.429, -3.132], [-8.351, -7.381, -1.044], [-10.439, -8.755, -1.044], [-4.176, -7.381, -1.044], [-6.264, -8.755, -1.044], [-4.176, -1.476, -1.044], [-6.264, -2.85, -1.044], [-8.351, -1.476, -1.044], [-2.088, -2.85, -1.044], [-8.351, -6.008, 1.044], [-10.439, -10.334, 1.044], [-4.176, -6.008, 1.044], [-6.264, -10.334, 1.044], [-4.176, -0.103, 1.044], [-6.264, -4.429, 1.044], [-8.351, -0.103, 1.044], [-2.088, -4.429, 1.044], [-8.351, -7.381, 3.132], [-10.439, -8.755, 3.132], [-4.176, -7.381, 3.132], [-6.264, -8.755, 3.132], [-4.176, -1.476, 3.132], [-6.264, -2.85, 3.132], [-8.351, -1.476, 3.132], [-2.088, -2.85, 3.132], [-8.351, -6.008, 5.22], [-10.439, -10.334, 5.22], [-4.176, -6.008, 5.22], [-6.264, -10.334, 5.22], [-4.176, -0.103, 5.22], [-6.264, -4.429, 5.22], [-8.351, -0.103, 5.22], [-2.088, -4.429, 5.22], [-8.342, -7.424, 7.273], [-4.189, -7.423, 7.274], [-8.358, -1.439, 7.319], [-4.174, -1.439, 7.319], [-6.266, -2.799, 7.29], [-2.09, -2.82, 7.293], [-6.265, -8.791, 7.32], [-10.441, -8.805, 7.366], [-8.284, -5.998, 9.289], [-4.25, -5.998, 9.29], [-2.09, -4.562, 9.246], [-6.267, -4.366, 9.368], [-8.364, -0.069, 9.427], [-4.169, -0.07, 9.427], [-6.267, -10.292, 9.479], [-10.442, -10.316, 9.542], [-2.088, -2.986, 11.252], [-8.346, -7.271, 11.391], [-4.185, -7.269, 11.392], [-8.423, -1.591, 11.422], [-4.104, -1.592, 11.42], [-6.264, -2.862, 11.522], [-10.442, -8.601, 11.545], [-6.266, -8.631, 11.546], [-2.09, -4.172, 13.643], [-8.507, -6.336, 13.707], [-4.021, -6.334, 13.708], [-6.265, -10.293, 13.681], [-6.261, -4.442, 13.712], [-10.438, -11.527, 13.778], [-0.626, -1.114, 13.8], [-3.548, -1.11, 13.797], [-10.444, -8.784, 13.943], [-9.035, -2.964, 15.65], [-3.484, -2.962, 15.654], [-9.026, -7.71, 15.724], [-3.5, -7.706, 15.725], [-7.647, -0.606, 15.851], [-4.877, -0.606, 15.849], [-4.894, -5.317, 15.864], [-7.633, -5.321, 15.862], [-7.653, -10.028, 15.863], [-4.872, -10.029, 15.86], [-2.086, -0.609, 16.007], [-6.261, -2.936, 15.991], [-2.083, -5.411, 16.018], [-6.264, -7.763, 16.038], [-10.438, -10.074, 16.11], [-3.414, -4.52, 18.04], [-9.107, -4.52, 18.043], [-7.623, -2.193, 18.059], [-4.903, -2.197, 18.064], [-4.915, -6.895, 18.072], [-7.612, -6.896, 18.067], [-9.095, -9.236, 18.09], [-0.746, 0.189, 18.092], [-3.428, -9.229, 18.084], [-3.427, 0.187, 18.089], [-2.084, -2.166, 18.002], [-6.263, -9.232, 18.018], [-6.265, -4.522, 18.061], [-10.437, -6.917, 18.064], [-6.261, 0.162, 18.113], [-6.26, -6.098, 20.252], [-10.434, -8.447, 20.25], [-6.26, -10.838, 20.267], [-6.261, -1.377, 20.228], [-2.086, -3.735, 20.222], [-3.424, -6.101, 20.279], [-7.598, -8.47, 20.282], [-11.781, -10.838, 20.284], [-3.424, -1.401, 20.272], [-7.602, -3.759, 20.277], [-9.095, -6.104, 20.288], [-4.92, -8.472, 20.286], [-9.093, -10.84, 20.29], [-0.747, -1.405, 20.275], [-4.921, -3.764, 20.284], [-6.255, -7.738, 22.535], [-10.43, -10.125, 22.52], [-2.079, -0.683, 22.508], [-6.257, -3.027, 22.515], [-2.078, -5.382, 22.55], [-3.418, -7.714, 22.473], [-7.598, -10.079, 22.462], [-7.593, -0.656, 22.466], [-3.423, -3.018, 22.475], [-7.596, -5.352, 22.486], [-9.093, -7.72, 22.479], [-4.912, -10.085, 22.467], [-4.92, -0.656, 22.469], [-9.087, -3.02, 22.482], [-4.913, -5.355, 22.495]]}}, {"contact_face": "(101)", "contact_strains_percent": [4.0, -5.3], "area_angstrom2": 98.6, "formula": "As24Ga53Pt60Sb26V24", "electron_barrier_eV": 0.22, "hole_barrier_eV": 0.19, "interface_energy_J_per_m2": 0.53, "rough_electron_barriers_at_the_semiconductors_upper_and_lower_faces_from_the_field_in_its_middle_eV": [0.3, 0.15], "k_mesh": [4, 2, 1], "largest_force_eV_per_angstrom": 0.085, "relaxation_settled": true, "thickest_mixed_layer_angstrom": 1.2, "contact_atoms": 84, "contact_atoms_over_3.6_angstrom_from_the_semiconductors": 47, "structure_from_the_learned_potential": {"lattice_angstrom": [[4.176, 5.905, 0.0], [-12.527, 5.905, 0.0], [0.311, 2.92, 39.052]], "species": ["Pt", "Pt", "Pt", "Pt", "Pt", "Pt", "V", "V", "V", "V", "V", "V", "Pt", "Pt", "Pt", "Pt", "Pt", "Pt", "Pt", "Pt", "Pt", "Pt", "Pt", "Pt", "Ga", "Ga", "Ga", "Sb", "Sb", "Ga", "Sb", "Ga", "As", "As", "As", "As", "Ga", "Ga", "Ga", "Ga", "Ga", "Ga", "Ga", "Ga", "Sb", "Sb", "Sb", "Sb", "As", "Ga", "As", "Ga", "As", "Ga", "As", "Ga", "Ga", "Sb", "Ga", "Sb", "Ga", "Sb", "Ga", "Sb", "As", "Ga", "As", "Ga", "As", "Ga", "As", "Ga", "Ga", "Sb", "Ga", "Sb", "Ga", "Sb", "Ga", "Sb", "As", "Ga", "As", "Ga", "As", "Ga", "As", "Ga", "Ga", "Sb", "Ga", "Sb", "Ga", "Sb", "Ga", "Sb", "As", "As", "As", "As", "Ga", "Ga", "Ga", "Ga", "Ga", "Ga", "Sb", "Ga", "Ga", "Sb", "Sb", "Sb", "Ga", "As", "As", "As", "Ga", "As", "Ga", "Ga", "Ga", "Sb", "Sb", "Sb", "Ga", "Ga", "Pt", "Pt", "Ga", "Pt", "Pt", "Pt", "Pt", "Pt", "Pt", "Pt", "Pt", "Pt", "Pt", "V", "V", "V", "V", "V", "V", "Pt", "Pt", "Pt", "Pt", "Pt", "Pt", "Pt", "Pt", "Pt", "Pt", "Pt", "Pt", "V", "V", "V", "V", "V", "V", "Pt", "Pt", "Pt", "Pt", "Pt", "Pt", "Pt", "Pt", "Pt", "Pt", "Pt", "Pt", "V", "V", "V", "V", "V", "V", "Pt", "Pt", "Pt", "Pt", "Pt", "Pt"], "cartesian_positions_angstrom": [[-0.875, 4.447, -15.644], [2.517, 5.532, -15.644], [-10.565, 6.788, -15.523], [-6.851, 7.681, -15.506], [-4.637, 3.369, -15.676], [-4.049, 8.036, -15.697], [1.306, 3.332, -14.868], [-5.202, 5.764, -14.965], [-7.737, 10.486, -14.709], [-2.347, 2.332, -14.828], [-8.414, 5.729, -14.662], [-1.763, 7.128, -14.74], [-0.224, 1.053, -13.825], [0.416, 6.093, -13.774], [-2.896, 4.863, -13.905], [-6.837, 3.757, -13.774], [-8.612, 8.282, -13.472], [-5.559, 9.451, -13.551], [-6.62, 6.411, -12.942], [-0.575, 3.587, -13.03], [-4.358, 2.743, -13.026], [-10.332, 6.08, -12.876], [-3.962, 7.265, -13.07], [2.603, 4.717, -12.996], [-4.669, 5.03, -12.022], [-7.718, 10.353, -11.92], [-8.344, 5.04, -11.825], [-10.877, 8.403, -11.904], [-2.151, 1.639, -11.958], [-0.655, 5.449, -11.512], [-2.015, 7.671, -11.457], [-5.722, 8.089, -11.442], [-4.182, 4.496, -9.495], [-8.277, 10.295, -9.417], [-8.333, 4.467, -9.348], [-0.056, 4.482, -9.291], [-2.135, 3.05, -9.454], [-10.455, 9.093, -9.346], [-6.196, 8.958, -9.26], [-2.076, 9.079, -9.244], [-8.343, 11.703, -7.334], [-4.152, 5.771, -7.336], [-8.346, 5.847, -7.292], [-0.022, 5.831, -7.246], [-2.095, 1.463, -7.353], [-10.45, 7.394, -7.351], [-2.098, 7.382, -7.277], [-6.227, 7.342, -7.263], [-8.351, 4.429, -5.22], [-6.264, 8.96, -5.22], [-4.176, 4.429, -5.22], [-6.264, 3.055, -5.22], [-8.351, 10.334, -5.22], [2.088, 3.055, -5.22], [0.0, 4.429, -5.22], [-2.088, 3.055, -5.22], [-8.351, 5.803, -3.132], [-6.264, 7.381, -3.132], [-4.176, 5.803, -3.132], [-2.088, 7.381, -3.132], [-8.351, 11.708, -3.132], [-10.439, 7.381, -3.132], [0.0, 5.803, -3.132], [-2.088, 1.476, -3.132], [-8.351, 4.429, -1.044], [-6.264, 8.96, -1.044], [-4.176, 4.429, -1.044], [-6.264, 3.055, -1.044], [-8.351, 10.334, -1.044], [2.088, 3.055, -1.044], [0.0, 4.429, -1.044], [-2.088, 3.055, -1.044], [-8.351, 5.803, 1.044], [-6.264, 7.381, 1.044], [-4.176, 5.803, 1.044], [-2.088, 7.381, 1.044], [-8.351, 11.708, 1.044], [-10.439, 7.381, 1.044], [0.0, 5.803, 1.044], [-2.088, 1.476, 1.044], [-8.351, 4.429, 3.132], [-6.264, 8.96, 3.132], [-4.176, 4.429, 3.132], [-6.264, 3.055, 3.132], [-8.351, 10.334, 3.132], [2.088, 3.055, 3.132], [0.0, 4.429, 3.132], [-2.088, 3.055, 3.132], [-8.351, 5.803, 5.22], [-6.264, 7.381, 5.22], [-4.176, 5.803, 5.22], [-2.088, 7.381, 5.22], [-8.351, 11.708, 5.22], [-10.439, 7.381, 5.22], [0.0, 5.803, 5.22], [-2.088, 1.476, 5.22], [0.0, 4.394, 7.264], [-8.328, 10.305, 7.264], [-4.196, 4.427, 7.302], [-8.357, 4.465, 7.337], [-2.104, 3.058, 7.297], [-2.109, 8.967, 7.305], [-6.239, 8.959, 7.312], [-10.428, 8.923, 7.371], [0.02, 5.772, 9.32], [-8.287, 11.709, 9.296], [-2.096, 7.299, 9.338], [-4.218, 5.798, 9.395], [-8.411, 5.885, 9.429], [-2.057, 1.402, 9.312], [-6.282, 7.406, 9.436], [-10.464, 7.48, 9.586], [-2.087, 9.071, 11.201], [-0.04, 4.401, 11.351], [-8.358, 10.428, 11.413], [-4.115, 4.332, 11.39], [-6.262, 9.086, 11.473], [-8.3, 4.515, 11.533], [-2.017, 2.898, 11.419], [-10.442, 9.087, 11.863], [0.153, 5.248, 13.687], [-10.032, 6.552, 13.489], [-6.367, 7.416, 13.69], [-2.758, 8.358, 13.74], [3.399, 5.602, 13.628], [-3.596, 3.881, 13.855], [-2.384, 1.644, 13.458], [-7.809, 5.106, 14.029], [-0.543, 2.685, 14.57], [-10.47, 9.42, 14.433], [-4.139, 6.263, 14.679], [-7.216, 10.245, 14.697], [-0.593, 7.349, 14.788], [-1.795, 4.8, 15.403], [1.726, 6.034, 15.696], [1.132, 1.158, 15.665], [-4.886, 8.82, 15.454], [-8.405, 7.546, 15.393], [-5.532, 4.003, 15.476], [-9.575, 5.256, 16.352], [-8.673, 10.952, 16.625], [-2.627, 7.546, 16.53], [-3.19, 2.717, 16.509], [-6.217, 6.377, 16.461], [0.435, 3.884, 16.671], [-9.858, 8.78, 17.398], [-0.928, 1.676, 17.352], [-3.905, 5.354, 17.268], [-6.987, 9.124, 17.28], [-0.44, 6.431, 17.36], [-7.496, 4.176, 17.293], [1.888, 5.29, 18.294], [-6.942, 12.138, 18.243], [-1.668, 4.099, 18.17], [-4.721, 7.788, 18.115], [-0.998, 8.933, 18.13], [-8.26, 6.62, 18.079], [-5.316, 10.27, 19.012], [-5.994, 5.606, 19.016], [-8.43, 10.192, 19.25], [1.19, 7.831, 19.097], [0.595, 3.068, 19.168], [-2.424, 6.746, 19.085], [-9.673, 7.996, 20.079], [-6.829, 8.298, 19.92], [3.493, 6.794, 20.023], [-3.757, 4.597, 19.939], [-0.226, 5.664, 19.98], [-3.105, 9.292, 19.898], [2.09, 4.534, 20.898], [-6.729, 11.425, 20.889], [-1.494, 3.329, 20.802], [-4.519, 7.039, 20.757], [-0.802, 8.151, 20.772], [-8.078, 5.825, 20.713], [-5.126, 9.506, 21.567], [-5.819, 4.862, 21.612], [-8.232, 9.449, 21.826], [1.391, 7.06, 21.662], [0.775, 2.346, 21.74], [-2.237, 6.004, 21.648], [-9.517, 7.221, 22.741], [-6.659, 7.513, 22.559], [3.709, 6.018, 22.692], [-3.589, 3.853, 22.588], [-0.043, 4.885, 22.586], [-2.868, 8.557, 22.516]]}, "structure_relaxed_in_r2scan": {"lattice_angstrom": [[4.176, 5.905, 0.0], [-12.527, 5.905, 0.0], [0.287, 2.848, 39.037]], "species": ["Pt", "Pt", "Pt", "Pt", "Pt", "Pt", "V", "V", "V", "V", "V", "V", "Pt", "Pt", "Pt", "Pt", "Pt", "Pt", "Pt", "Pt", "Pt", "Pt", "Pt", "Pt", "Ga", "Ga", "Ga", "Sb", "Sb", "Ga", "Sb", "Ga", "As", "As", "As", "As", "Ga", "Ga", "Ga", "Ga", "Ga", "Ga", "Ga", "Ga", "Sb", "Sb", "Sb", "Sb", "As", "Ga", "As", "Ga", "As", "Ga", "As", "Ga", "Ga", "Sb", "Ga", "Sb", "Ga", "Sb", "Ga", "Sb", "As", "Ga", "As", "Ga", "As", "Ga", "As", "Ga", "Ga", "Sb", "Ga", "Sb", "Ga", "Sb", "Ga", "Sb", "As", "Ga", "As", "Ga", "As", "Ga", "As", "Ga", "Ga", "Sb", "Ga", "Sb", "Ga", "Sb", "Ga", "Sb", "As", "As", "As", "As", "Ga", "Ga", "Ga", "Ga", "Ga", "Ga", "Sb", "Ga", "Ga", "Sb", "Sb", "Sb", "Ga", "As", "As", "As", "Ga", "As", "Ga", "Ga", "Ga", "Sb", "Sb", "Sb", "Ga", "Ga", "Pt", "Pt", "Ga", "Pt", "Pt", "Pt", "Pt", "Pt", "Pt", "Pt", "Pt", "Pt", "Pt", "V", "V", "V", "V", "V", "V", "Pt", "Pt", "Pt", "Pt", "Pt", "Pt", "Pt", "Pt", "Pt", "Pt", "Pt", "Pt", "V", "V", "V", "V", "V", "V", "Pt", "Pt", "Pt", "Pt", "Pt", "Pt", "Pt", "Pt", "Pt", "Pt", "Pt", "Pt", "V", "V", "V", "V", "V", "V", "Pt", "Pt", "Pt", "Pt", "Pt", "Pt"], "cartesian_positions_angstrom": [[-0.874, 4.48, -15.646], [2.545, 5.561, -15.647], [-10.55, 6.83, -15.517], [-6.865, 7.675, -15.541], [-4.627, 3.419, -15.636], [-4.012, 8.076, -15.707], [1.304, 3.378, -14.876], [-5.176, 5.815, -14.943], [-7.739, 10.478, -14.684], [-2.341, 2.374, -14.8], [-8.444, 5.695, -14.62], [-1.749, 7.152, -14.751], [-0.182, 1.061, -13.822], [0.417, 6.083, -13.799], [-2.913, 4.879, -13.908], [-6.82, 3.761, -13.78], [-8.6, 8.255, -13.497], [-5.595, 9.459, -13.597], [-6.631, 6.41, -12.958], [-0.601, 3.616, -13.045], [-4.378, 2.745, -13.003], [-10.303, 6.085, -12.839], [-3.95, 7.318, -13.087], [2.651, 4.733, -13.0], [-4.665, 5.068, -12.027], [-7.682, 10.319, -11.908], [-8.318, 4.968, -11.839], [-10.881, 8.432, -11.944], [-2.153, 1.588, -12.008], [-0.646, 5.465, -11.483], [-2.033, 7.657, -11.408], [-5.748, 8.094, -11.454], [-4.201, 4.495, -9.496], [-8.282, 10.3, -9.403], [-8.345, 4.476, -9.339], [-0.058, 4.465, -9.284], [-2.152, 3.046, -9.442], [-10.453, 9.066, -9.372], [-6.211, 8.936, -9.262], [-2.099, 9.081, -9.222], [-8.339, 11.7, -7.323], [-4.147, 5.752, -7.328], [-8.348, 5.856, -7.279], [-0.03, 5.825, -7.239], [-2.097, 1.453, -7.349], [-10.451, 7.399, -7.349], [-2.104, 7.375, -7.269], [-6.217, 7.332, -7.253], [-8.351, 4.429, -5.22], [-6.264, 8.96, -5.22], [-4.176, 4.429, -5.22], [-6.264, 3.055, -5.22], [-8.351, 10.334, -5.22], [2.088, 3.055, -5.22], [0.0, 4.429, -5.22], [-2.088, 3.055, -5.22], [-8.351, 5.803, -3.132], [-6.264, 7.381, -3.132], [-4.176, 5.803, -3.132], [-2.088, 7.381, -3.132], [-8.351, 11.708, -3.132], [-10.439, 7.381, -3.132], [0.0, 5.803, -3.132], [-2.088, 1.476, -3.132], [-8.351, 4.429, -1.044], [-6.264, 8.96, -1.044], [-4.176, 4.429, -1.044], [-6.264, 3.055, -1.044], [-8.351, 10.334, -1.044], [2.088, 3.055, -1.044], [0.0, 4.429, -1.044], [-2.088, 3.055, -1.044], [-8.351, 5.803, 1.044], [-6.264, 7.381, 1.044], [-4.176, 5.803, 1.044], [-2.088, 7.381, 1.044], [-8.351, 11.708, 1.044], [-10.439, 7.381, 1.044], [0.0, 5.803, 1.044], [-2.088, 1.476, 1.044], [-8.351, 4.429, 3.132], [-6.264, 8.96, 3.132], [-4.176, 4.429, 3.132], [-6.264, 3.055, 3.132], [-8.351, 10.334, 3.132], [2.088, 3.055, 3.132], [0.0, 4.429, 3.132], [-2.088, 3.055, 3.132], [-8.351, 5.803, 5.22], [-6.264, 7.381, 5.22], [-4.176, 5.803, 5.22], [-2.088, 7.381, 5.22], [-8.351, 11.708, 5.22], [-10.439, 7.381, 5.22], [0.0, 5.803, 5.22], [-2.088, 1.476, 5.22], [0.004, 4.406, 7.268], [-8.323, 10.311, 7.26], [-4.196, 4.436, 7.308], [-8.352, 4.47, 7.329], [-2.106, 3.071, 7.293], [-2.11, 8.968, 7.313], [-6.234, 8.958, 7.314], [-10.429, 8.938, 7.358], [0.028, 5.794, 9.311], [-8.278, 11.724, 9.28], [-2.086, 7.318, 9.362], [-4.209, 5.818, 9.388], [-8.4, 5.896, 9.402], [-2.045, 1.417, 9.304], [-6.27, 7.433, 9.448], [-10.454, 7.495, 9.561], [-2.093, 9.087, 11.245], [-0.034, 4.427, 11.373], [-8.357, 10.446, 11.399], [-4.101, 4.335, 11.385], [-6.238, 9.126, 11.49], [-8.291, 4.57, 11.509], [-1.996, 2.896, 11.43], [-10.427, 9.1, 11.796], [0.124, 5.213, 13.732], [-10.002, 6.685, 13.498], [-6.329, 7.454, 13.68], [-2.751, 8.455, 13.8], [3.419, 5.615, 13.615], [-3.596, 3.872, 13.865], [-2.429, 1.59, 13.414], [-7.803, 5.192, 14.066], [-0.676, 2.663, 14.594], [-10.426, 9.422, 14.433], [-4.107, 6.3, 14.688], [-7.177, 10.292, 14.699], [-0.615, 7.362, 14.825], [-1.808, 4.799, 15.444], [1.66, 5.991, 15.657], [1.049, 1.176, 15.629], [-4.873, 8.885, 15.452], [-8.311, 7.62, 15.439], [-5.508, 4.059, 15.516], [-9.52, 5.369, 16.258], [-8.748, 10.891, 16.528], [-2.644, 7.58, 16.562], [-3.23, 2.731, 16.493], [-6.182, 6.427, 16.516], [0.419, 3.812, 16.668], [-9.89, 8.728, 17.396], [-0.993, 1.582, 17.33], [-3.88, 5.356, 17.306], [-6.941, 9.231, 17.327], [-0.478, 6.386, 17.37], [-7.506, 4.187, 17.293], [1.859, 5.241, 18.278], [-6.974, 12.006, 18.179], [-1.67, 4.023, 18.185], [-4.713, 7.811, 18.131], [-0.98, 8.917, 18.139], [-8.231, 6.639, 18.082], [-5.257, 10.271, 19.048], [-5.989, 5.6, 19.007], [-8.495, 10.12, 19.27], [1.189, 7.75, 19.096], [0.573, 2.996, 19.138], [-2.431, 6.762, 19.112], [-9.727, 7.945, 20.083], [-6.819, 8.32, 19.94], [3.479, 6.717, 19.996], [-3.753, 4.596, 19.965], [-0.261, 5.618, 19.987], [-3.082, 9.269, 19.903], [2.05, 4.496, 20.893], [-6.745, 11.343, 20.861], [-1.501, 3.251, 20.784], [-4.509, 7.038, 20.777], [-0.769, 8.126, 20.765], [-8.054, 5.812, 20.696], [-5.089, 9.48, 21.597], [-5.813, 4.866, 21.611], [-8.298, 9.397, 21.821], [1.399, 6.978, 21.675], [0.761, 2.303, 21.737], [-2.248, 6.019, 21.665], [-9.554, 7.169, 22.718], [-6.657, 7.521, 22.555], [3.688, 5.962, 22.666], [-3.59, 3.837, 22.577], [-0.079, 4.838, 22.583], [-2.861, 8.525, 22.493]]}}], "notes_on_the_results": {"notes": ["at electron barriers under 0.19 eV the Fermi level is inside r²SCAN's own conduction band, whose electrons may hold the barrier up", "in 2 of its 4 cells the two crystals have mixed, so the interface isn't abrupt: the barrier there is that of the mixed layer found, and not of the contact's own crystal and face, and the interface energy includes the heat of that reaction, as far as this thin cell and short search let it go", "the search could add or remove atoms at the chemical potentials given, as if from a reservoir, and the interface energy includes what that gained; had the two crystals been their only source, with pure elements left over or the alloy's proportions shifted, the same cells would give 0.90 J/m², or less if those elements reacted in turn"]}, "run_times": ["structure search with the learned potential PET-MAD, 8 runs (86 to 203 atoms): 675 to 1,439 s each on 16 vCPUs (AMD EPYC).", "r²SCAN relaxation in our DFT code (86 atoms): 250 s on 16 vCPUs (Intel Xeon).", "r²SCAN single point in our DFT code (86 atoms): 592 s on 16 vCPUs (Intel Xeon).", "r²SCAN relaxation in our DFT code, 3 runs (187 to 203 atoms): 195 to 302 s each on 60 vCPUs (AMD EPYC, Intel Xeon).", "r²SCAN single point in our DFT code, 3 runs (187 to 203 atoms): 152 to 185 s each on 60 vCPUs (AMD EPYC, Intel Xeon)."]}